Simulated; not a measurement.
{"formula": "In3AlO6", "space_group": "R-3", "property": "point defect", "of": {"defect": "interstitial O"}, "method": {"name": "HSE06 supercell at one k-point, with the atoms held where r²SCAN left them after a search in PBEsol, and corrected for its size", "program": "VASP 6.6.1, with our DFT code for the band gap and the permittivities, and pydefect 0.10.1 for the correction"}, "notes": ["Charges from +2 to −2 were calculated, in a supercell of 80 atoms whose images lie 10.5 Å apart. There, at one mean-value k-point, away from Γ, VASP relaxed 20 defect structures with PBEsol, and then, with r²SCAN, the best at each charge that the defect held. A relaxation stops, often at its first step in the second functional, once it is predicted to gain under 4 meV more in the first or 8 meV in the second, and that gain is counted. One that runs out of steps may have up to 50 meV left. The size correction (after Kumagai and Oba) uses a static permittivity of 10.0 to 11.1 by axis.", "Each charge's spin was chosen at a k-point that splits degenerate levels, and in PBEsol unless another came close there, so a higher one may be the true one. Only its likeliest places were calculated, so a lower one may have been missed. Only the nearest neighbours are listed, so longer bonds may be left out.", "The remaining notes are on the crystal's structure and ground state.", "The gap of an oxide of Zn, Cd, In or tetravalent Sn in r²SCAN is often half the real one."], "caution": "Some of these results are doubtful; see the notes after them.", "structure": {"cell": {"a": 8.851, "c": 10.459}, "sites": [["In", "18f", 0.0422, 0.267, 0.2066], ["Al", "3a", 0, 0, 0], ["Al", "3b", 0, 0, 0.5], ["O", "18f", 0.0246, 0.1979, 0.4031], ["O", "18f", 0.0265, 0.1829, 0.8877]], "relaxed_in": "r²SCAN", "starting_structure": "a calculated one from the Alexandria database"}, "values": {"host_band_gap_eV": 3.34, "stable_charges": [1, 0, -2], "further_charges_may_be_stable": true, "transition_levels": [{"charges": "+1/0", "above_valence_band_eV": 0.85, "below_conduction_band_eV": 2.49}, {"charges": "0/-2", "above_valence_band_eV": 3.1, "below_conduction_band_eV": 0.24}]}, "ground_state": {"method": "r²SCAN", "program": "our DFT code", "energy_above_hull_meV_per_atom": 25, "magnetic_order": "none"}, "notes_on_the_results": {"notes": ["VASP then ran HSE06 on five of the defect's structures and on the perfect cell, with the atoms held. Those are the states that were stable in r²SCAN or might become so, and the hybrid hasn't tested any other charge. The valence-band top is the perfect cell's highest level, moved by r²SCAN's step from its k-point to the true top, and the gap of 3.3 eV is HSE06's by our DFT code.", "The study in r²SCAN has these doubts. At a charge of +2, but for the move of the valence-band top to HSE06's, holes are bound hardly more deeply than in the perfect crystal, if at all, and may lie on the host. So that charge isn't counted. Whether a charge more positive than +1 is stable isn't known, since that turns on an energy that this method can't give. The hybrid ran only on its structures, so a level beside a charge of +2 isn't settled here either.", "As the Fermi level rises through the gap, the defect's charge goes from +1 to 0, then −2. (+1/0) lies 0.85 eV above the valence-band top and 2.49 eV below the conduction-band bottom. (0/−2) lies 3.10 eV above the valence-band top and 0.24 eV below the conduction-band bottom. It takes more than one electron at once (negative U), and there the charge −1 lies 0.77 eV higher.", "Counting from the valence-band top, the study from r²SCAN's energies, in the same gap, has (+2/+1) at 0.18 eV; (+1/0) at 1.05 eV; (0/−2) at 3.05 eV. Not all of that study's levels are settled.", "At a charge of −2, it has 1 Al at 1.98 Å, 3 In at 2.15 Å and 3 O at 2.37 Å. At a charge of 0, it has 1 O at 1.50 Å, and one O atom has moved 0.7 Å away from it. At a charge of +1, with one unpaired electron and 74% of the atoms' spin on two O, it has 1 O at 1.41 Å.", "At a charge of +1, HSE06 leaves a force of 2.6 eV/Å, net of any in the perfect cell, on an atom, so that state might gain up to some tenths of an eV by relaxing.", "That near the conduction-band bottom, and at so high a charge, (0/−2) may not lie in the gap at all, given the error of the correction for the cell's size.", "HSE06 often makes so wide a gap too narrow, by a few tenths of an eV or, in the widest, by over 2 eV, so levels may lie further from one edge or both than is given, and one just inside the true gap may be missed."], "on_the_method": {"known_error": "This sort of defect wasn't checked systematically, but donors' levels deeper than 0.1 eV were 0.3 eV from measured ones on average, and anion vacancies' 0.5 eV."}}, "run_times": {"this_property": ["Our DFT code, r²SCAN single point (20 atoms, 54 k-points): 8 s on 4 vCPUs (AMD EPYC).", "Our DFT code, HSE06 single point with band energies (20 atoms, 54 k-points, bands at 2 k-points): 81 s on 16 vCPUs (AMD EPYC).", "Our DFT code, r²SCAN single point with band energies (20 atoms, 81 k-points, bands at 4 k-points): 9 s on 4 vCPUs (AMD EPYC).", "Our DFT code, r²SCAN DFPT Γ-point phonons, permittivity and Born charges with their ground state (20 atoms, 81 k-points, further k-points of its own for the field's response): 68 s on 16 vCPUs (AMD EPYC).", "pydefect, finite-size charge corrections, 21 runs: 2 to 3 s each on 4 vCPUs, summing to 44 s.", "Its runs, timed or not, include those on the perfect crystal, and the semilocal search for the defect's structures."]}}